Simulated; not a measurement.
{"formula": "K2C2O4·H2O", "space_group": "C2/c", "property": "effective masses", "method": {"name": "r²SCAN without spin–orbit coupling or phonons, as the bare bands' conductivity masses, averaged over each edge's carriers at 300 K", "program": "The DFT code and BoltzTraP2 26.3.1"}, "notes": ["A carrier's mass is the harmonic mean over directions.", "The distance to the next band is the least at one k-point, among the states within 0.1 eV of the edge.", "A density-of-states mass gives the effective density of states at 300 K, and can lie under the conductivity mass where a band isn't parabolic.", "Coordinates of k are in the reciprocal axes of the conventional cell.", "The remaining notes are on the crystal's structure and ground state.", "The gap in r²SCAN is typically 20 to 30% too narrow, by our tests."], "caution": "Some of these results are doubtful; see the notes after them.", "values": {"electron_mass_mₑ": 5.9, "electron_masses_by_direction_mₑ": {"along b": 4.8, "at 6° from [101]": 4.9, "at 4° from [10−1]": 11}, "electron_density_of_states_mass_mₑ": 10, "effective_density_of_conduction_states_at_300_K_per_cm3": 8e+20, "conduction_bottom_at": "zone-boundary point k = (0.5, 0.5, −0.5)", "distance_to_the_next_conduction_band_eV": 0.08, "hole_mass_mₑ": 15, "hole_masses_by_direction_mₑ": {"at 12° from a": 9.3, "along b": 19, "at 12° from the normal to the ab plane": 24}, "hole_density_of_states_mass_mₑ": 11, "effective_density_of_valence_states_at_300_K_per_cm3": 9.6e+20, "valence_top_at": "Γ", "distance_to_the_next_valence_band_eV": 0.0}, "structure": {"cell": {"a": 8.907, "b": 6.318, "c": 10.511, "beta": 109.75}, "sites": [["K", "8f", 0.1365, 0.1603, 0.1346], ["H", "8f", 0.0354, 0.4168, 0.691], ["C", "8f", 0.2302, 0.3244, 0.5523], ["O", "4e", 0, 0.4891, 0.25], ["O", "8f", 0.1167, 0.2665, 0.5904], ["O", "8f", 0.1857, 0.0139, 0.4084]], "relaxed_in": "r²SCAN", "starting_structure": "a calculated one from the Materials Project"}, "ground_state": {"method": "r²SCAN", "program": "dft", "energy_above_hull_meV_per_atom": 46, "magnetic_order": "none"}, "notes_on_the_results": {"on_the_method": {"known_error": "We have no test on bands as narrow as its electrons' and holes', whose masses depend strongly on the functional, and whose real carriers often hop as small polarons."}}, "run_times": {"this_property": ["r²SCAN single point with band energies, 5 runs (22 atoms, 36 k-points): from 7 s (bands at 45 k-points) to 24 s (bands at 320 k-points) on 16 vCPUs (AMD EPYC), summing to 82 s.", "BoltzTraP2, band interpolation and Boltzmann transport (22 atoms, 6 bands, 359 irreducible k-points): 5 s on 4 vCPUs (Intel Xeon).", "Together these used 22 vCPU-minutes."]}}